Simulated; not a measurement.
{"step": "Ir(Me-amd)* → Ir(CH3NC(CH3)NCH2)* + H*", "abbreviations": {"Me-amd": "N,N'-dimethylacetamidinate, C4H9N2"}, "face": "IrAl(110)", "about": "Part of a network of reactions for the thermal atomic layer deposition of IrAl on itself. The slab was cut from the crystal at rev-vdW-DF2's lattice (a = 3.006 Å), and is 6.5 Å thick, with its lowest 50% of atoms held and Al and Ir outermost. In rev-vdW-DF2 it had the lowest surface energy, by only 1 to 3%, of 8 endings of 5 low-index faces that aren't polar, each in its smallest cell, at chemical potentials midway between those of the film's equilibria with its two neighbouring solids. In rev-vdW-DF2's tests of this slab with Cl, CO and an adatom, a finer k-mesh than the energies' moved an energy of adsorption by up to 0.04 eV (2.2%), a wider cell (where the site was the same) by 0.02 eV (1.0%), and more held layers by 0.08 eV (4.1%), where the percentages are of those energies' mean size.", "method": "Plane-wave PAW DFT in our DFT code. rev-vdW-DF2 made the structures and vibrations, from starts that learned potentials proposed, and r²SCAN+rVV10, optB88-vdW and RPBE are single points on those structures. optB88-vdW is close kin to rev-vdW-DF2, so their agreement shows little, and RPBE has no dispersion, so it binds large fragments too weakly. A star marks what is adsorbed. Each fragment is alone in its cell on a clean face, where a film that grows is crowded and rough. Energies are electronic, with no zero-point energy unless they say so. The slab is Al32Ir32, with its lowest 32 atoms held, in a cell of 1.02 nm² by 25 Å, with a dipole correction. Its k-mesh is 2×2 shifted for structures and 3×3 for energies, which are extrapolated from a Gaussian smearing of 0.2 eV. Each energy had a search for lower electronic states. rev-vdW-DF2's also tested for a magnet, and the other methods have spin only where it found one. Wavenumbers are with the slab held still, so by the reduced mass the stretch of a bond to one of its atoms is too low, by up to about half where that atom is much the lighter. Reactants and products are each at their lowest found, and apart, from runs that aren't among those timed here. Atoms count as bonded within 1.22 times the sum of their covalent radii plus 0.1 Å, and hollows of different stacking aren't told apart.", "search": "The learned potential PET-MAD began 18 scans and 40 guesses with the bonds half made, and refined the lowest, which it also tried at 24 other places. Another learned potential climbed from 32 copies of the lowest tops. DFT tried 4 of the lowest paths, and a lower one may exist. Moves between sites and conformers are taken to be faster than the step. One calculator jumped between all these structures, which is the likely cause of any warning on its trajectory's energy.", "known_errors": ["Against 15 barriers of small molecules on Ru, Rh, Ir and NiAl, derived from measurements (three are those of functionals that match molecular beams, one of them RPBE), the mean absolute error was 0.41 eV (46% of the mean size) in rev-vdW-DF2, 0.50 (55%) in r²SCAN+rVV10, 0.35 (39%) in optB88-vdW and 0.16 (18%) in RPBE. On average rev-vdW-DF2 put the 7 from the gas 0.56 eV (77%) too low, the 5 splittings on the surface 0.29 eV (31%) too low and the 3 recombinations 0.28 eV (22%) too high. In rev-vdW-DF2, 29 differences between them of over 0.2 eV (0.87 on average) were 58% off, and 86% had the right sign. So rev-vdW-DF2 missed our pass mark (0.2 eV and 25%, with differences under 50% off and 85% right in sign). RPBE met it. Trends between faces are barely tested. No measured case had a halogen, a precursor or a large ligand, or was on Mo or a silicide.", "In all 26 whole reactions that were checked against tabulated enthalpies (of metal halides, carbonyls and RuO₄), all four methods put the way from the gaseous precursor to the film too far uphill, by a mean 1.6 to 1.9 eV a molecule (47% to 57% of the mean size). Their spread doesn't show this error, and how it's shared among the steps is unknown.", "A random 162 steps were searched again on PET-MAD alone, about three times as hard and from another seed. In rev-vdW-DF2 its top was over 0.1 eV lower (about 14% of a typical barrier) in 24, and that much higher in 11. Only 10 of the lower ones were converged saddles that lead to the products, and those were at most 0.5 eV lower.", "As a test of the program alone, VASP made r²SCAN+rVV10 single points on the same structures for 1099 steps of smaller fragments without spin. Its barriers differed from our DFT code's by a mean 0.004 eV (0.6% of their mean size), and by at most 0.03."], "outcome": "The top is a saddle that was converged on DFT's forces, with a negative curvature along its mode. DFT relaxations from its two sides gave the structures before and after it. Those could stop at 0.05 eV/Å, so either may be a shelf and no true minimum.", "top_above_the_reactants_eV": {"rev-vdW-DF2": 0.46, "r²SCAN+rVV10": 0.44, "optB88-vdW": 0.5, "RPBE": 0.75, "range": "0.31 eV, 58% of their mean size (0.06 eV without RPBE)"}, "reaction_energy_eV": {"rev-vdW-DF2": -0.33, "r²SCAN+rVV10": -0.48, "optB88-vdW": -0.22, "RPBE": 0.29, "range": "0.77 eV, 233% of their mean size (0.26 eV without RPBE)", "signs": "differ, but only by RPBE's"}, "rates": {"about": "By transition-state theory, at kT/h over the highest in free energy of the top and the two sides, with no tunnelling, diffusion or count of equivalent paths. Where two fragments meet, a constant is per site, and is to be multiplied by both coverages. The adsorbate's atoms vibrate harmonically on a rigid slab, with imaginary modes and those under 50 cm⁻¹ raised to that, which understates the entropy of what is loosely bound.", "°C": [200, 300, 400], "forward": {"rev-vdW-DF2_zero_point_change_to_the_top_eV": -0.15, "rev-vdW-DF2_prefactor_over_the_top_at_300_°C_per_s": "3.5e+11", "log10_rate_constant_per_s": {"rev-vdW-DF2": [8.2, 8.8, 9.3], "r²SCAN+rVV10": [8.4, 9.0, 9.4], "optB88-vdW": [7.8, 8.4, 8.9], "RPBE": [5.1, 6.3, 7.1], "range": [3.3, 2.7, 2.3], "range_without_RPBE": [0.6, 0.6, 0.5]}}, "backward": {"rev-vdW-DF2_zero_point_change_to_the_top_eV": -0.05, "rev-vdW-DF2_prefactor_over_the_top_at_300_°C_per_s": "2.1e+13", "log10_rate_constant_per_s": {"rev-vdW-DF2": [5.3, 6.8, 7.8], "r²SCAN+rVV10": [4.0, 5.6, 6.8], "optB88-vdW": [6.1, 7.4, 8.3], "RPBE": [8.9, 9.7, 10.3], "range": [4.9, 4.1, 3.5], "range_without_RPBE": [2.1, 1.8, 1.5]}}}, "in_rev-vdW-DF2": {"apart": {"Ir(Me-amd)*": "Ir to 2 Al and 2 Ir", "Ir(CH3NC(CH3)NCH2)*": "Ir to 1 Al and 2 Ir; C to 1 Ir; N to 1 Al and 1 Ir", "H*": "H to 1 Ir"}, "along_the_path": {"before": {"eV_against_the_top_on_the_structures_mesh": -0.47, "parting_C2–H4_Å": 1.11, "bonded": "Ir to 2 Al and 2 Ir"}, "top": {"eV_against_the_top_on_the_structures_mesh": 0.0, "parting_C2–H4_Å": 1.7, "bonded": "Ir to 2 Al and 2 Ir; H to 1 Ir"}, "after": {"eV_against_the_top_on_the_structures_mesh": -0.22, "parting_C2–H4_Å": 3.41, "bonded": "Ir to 2 Al and 2 Ir; H to 1 Ir"}}, "at_the_top": {"bonds_to_the_slab_Å": {"Ir1–Al(s)": [2.33, 2.42], "Ir1–Ir(s)": [2.71, 2.75], "H4–Ir(s)": [1.7]}, "own_bonds_Å": {"Ir1–N6": 2.15, "C2–N6": 1.33, "N6–C7": 1.38, "C7–C8": 1.49, "Ir1–N12": 2.08, "C7–N12": 1.31, "N12–C13": 1.45}, "bader_charge_e": -0.81, "bader_charges_e": {"Ir1": -0.65, "C2": 0.51, "N6": -1.12, "C7": 0.97, "C8": 0.02, "N12": -1.09, "C13": 0.35}, "work_function_eV": {"clean": 5.22, "with_it": 3.73}, "d_band_centre_of_the_bonded_atoms_when_clean_eV": -1.69, "largest_move_of_a_slab_atom_Å": 0.25, "wavenumbers_cm-1": "422i 50 54 85 98 109 118 140 149 194 218 237 290 327 361 364 530 556 564 632 688 780 906 930 1001 1068 1090 1121 1151 1268 1318 1351 1378 1409 1419 1429 1438 1449 1536 1569 2892 2933 2968 2999 3004 3036 3051 3125", "structure_Å": "Ir1 0.00 0.00 1.57; C2 0.75 -2.79 2.97; H3 1.79 -2.89 2.65; H4 0.16 -3.47 1.53; H5 0.34 -3.58 3.60; N6 0.26 -1.55 3.03; C7 -0.95 -1.24 3.63; C8 -1.70 -2.16 4.53; H9 -2.21 -2.93 3.93; H10 -1.02 -2.66 5.24; H11 -2.47 -1.62 5.10; N12 -1.33 -0.08 3.16; C13 -2.60 0.55 3.46; H14 -3.38 0.13 2.79; H15 -2.53 1.62 3.26; H16 -2.90 0.39 4.51; Al(s) -0.91 -1.31 -0.13; Al(s) 1.10 1.49 0.02; Ir(s) -1.59 1.33 -0.17; Ir(s) 1.82 -1.08 -0.19; Ir(s) 0.11 -3.66 -0.16"}}, "run_times": ["a search for a fragment's poses with the learned potential PET-MAD (80 atoms): 795 s on 16 vCPUs (Intel Xeon).", "a search for a step's saddles with the learned potential PET-MAD (80 atoms): 1,053 s on 16 vCPUs (AMD EPYC).", "rev-vdW-DF2 search for a saddle and its ends in our DFT code, with the learned potential PET-MAD choosing the steps, 2 runs (80 atoms): 783 to 1,776 s each on 16 vCPUs (AMD EPYC, Intel Xeon).", "rev-vdW-DF2 relaxation of a slab in our DFT code (64 atoms): 18 s on 16 vCPUs (AMD EPYC).", "rev-vdW-DF2 single point on a slab in our DFT code, with a search for lower electronic states, 3 runs (64 to 80 atoms): 13 to 172 s each on 16 vCPUs (AMD EPYC).", "r²SCAN+rVV10 single point on a slab in our DFT code, with a search for lower electronic states, 2 runs (64 to 80 atoms): 79 to 442 s each on 16 vCPUs (AMD EPYC, Intel Xeon).", "optB88-vdW single point on a slab in our DFT code, with a search for lower electronic states, 2 runs (64 to 80 atoms): 30 to 68 s each on 16 vCPUs (AMD EPYC, Intel Xeon).", "RPBE single point on a slab in our DFT code, with a search for lower electronic states, 2 runs (64 to 80 atoms): 19 to 97 s each on 16 vCPUs (AMD EPYC, Intel Xeon).", "searches for saddles and their ends with a learned potential, and not DFT (80 atoms): 6 s on one shared H100.", "rev-vdW-DF2 force constants of an adsorbate by finite differences in our DFT code, 3 runs (80 atoms): 470 to 889 s each on 16 vCPUs (AMD EPYC, Intel Xeon)."]}